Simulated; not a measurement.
{"material": "amorphous SiO₂/largely crystalline HfO₂ with an oxide layer of 50% Ce and 50% Gd", "family": "dipole layers between amorphous silica and largely crystalline hafnia", "design": {"dopant": "Ce", "codopant": "Gd", "share": 50}, "added_cations_1e14_per_cm2": {"Ce": 3.63, "Gd": 3.63}, "method": "Learned potentials made this structure. NEP89 quenched the two films, and PET-MAD relaxed them, and then, with every mass set to 25 u, melted the middle of the stack at 5000 K, held it at 3200 K for 4.5 ps, cooled it to 1400 K in 9 ps and then to 100 K, and relaxed it. r²SCAN in VASP at 420 eV (PAW, Γ point, dipole correction) then relaxed it for up to 12 steps, towards 0.12 eV/Å. Atoms tagged 0 stayed where the potentials put them, and those tagged 2 moved as one body. A threshold shift is the vacuum step of a blank, which is the same stack with a layer of HfO₂, less this stack's. The learned potential is poor for open 4f shells, so it melted Y in place of Gd, and only the DFT relaxation tells the two apart. There Gd is trivalent, with its 4f electrons held in the core, so their levels are left out of the gap. Our DFT code has no PAW file of Eu, Gd or Yb with 4f in the core, so VASP calculated these cells. The undoped ones are our DFT code's.", "check_against_measurements": "This method missed its check: for six elements, differences between mean shifts were 0.32 V off, where 0.25 was allowed and predicting no change gives 0.44. That supports a large change's direction, and not its size. The other quantities are unchecked. No measured shift was compared for Ce. Measured with Gd alone, in other stacks: about −0.35 V from a cap of unknown dose, though +0.11 V without the gate's silicon overlayer (Caraveo-Frescas et al., Applied Physics Letters, 2012).", "limits": "There is no silicon channel, gate metal or fixed charge, and the layer was put at the interface by hand. The potentials have no explicit long-range electrostatics. PET-MAD's energies favour large dipoles more than r²SCAN's do, so it probably exaggerates differences between layers. The slab's free faces can set its gap. The melt's height is fixed by an assumed volume for each oxide, which the added thickness mostly repeats.", "note": "This is one small glass. Its step scatters from glass to glass by 0.6 to 1.2 V, depending on the layer, so only the mean of many is a prediction. A state's shares are of its weight inside VASP's PAW spheres, and another division would give other shares.", "zero_of_the_shifts": "The blank only adds HfO₂ to HfO₂, which should shift nothing, yet its vacuum step lies 0.26 ± 0.05 V from that of the stack with no layer, for an unknown cause. So the zero of these shifts is unsure by about that much, and those from the blank were mostly more negative than the measured ones.", "threshold_shift_of_all_cells_V": {"mean": -0.372, "standard_error": 0.061, "cells": 125, "mean_from_the_stack_with_no_layer": -0.116}, "r2SCAN": {"vacuum_step_hafnia_less_silica_eV": -0.996, "slab_gap_eV": 1.444, "highest_filled_state_shares": {"O": 0.95, "Si": 0.0, "Hf": 0.05, "Gd": 0.0, "Ce": 0.0}, "lowest_empty_state_shares": {"O": 0.02, "Si": 0.0, "Hf": 0.0, "Gd": 0.0, "Ce": 0.98}, "threshold_shift_V": -0.373, "largest_force_left_eV_per_angstrom": 0.187, "dopants": {"Ce": {"effective_coordination_number": 4.8, "oxygen_bond_angstrom": 2.222, "share_of_its_oxygens_on_Si": 0.45, "share_of_its_oxygens_on_Hf": 0.5}, "Gd": {"effective_coordination_number": 5.31, "oxygen_bond_angstrom": 2.281, "share_of_its_oxygens_on_Si": 0.35, "share_of_its_oxygens_on_Hf": 0.7}}, "Si_O_Si_bridges": 41, "oxygens_on_one_Si": 14, "O_O_bonds": 0}, "structure_from_the_learned_potentials": {"cell_angstrom": [10.5, 10.5, 29.0], "elements": "O O Si O O O O Si Si O O Si O O O Si O O Si Si Si O O Si O O O Si O O Si Si O O O O O Si Si O O O Si Si O O Si O O Si O O O O O O O O O Si O Si Si O O O O Si Si O O Si Hf O O O Hf Hf O O O Hf O Hf O Hf Hf O O Hf Hf O O O O Hf O O O O Hf Hf O Hf Hf O O O O O O O O O Hf Hf Hf Hf O O O O O Hf O O Hf O O O O Hf O O O Hf Hf O O O Hf O O O O Gd O O O O O O Ce Ce O Gd Gd O O Ce Gd O O Ce O O", "tags": "1000101110101100011011011111001100111011010100010001010111100101000010001122121211112122222221222112121221121122111212221221111111121222112212211111111111111111111111", "positions_angstrom": [[9.419, 1.42, 11.189], [0.514, 7.755, 7.979], [7.578, 5.099, 6.018], [5.448, 2.96, 7.372], [0.196, 9.772, 10.542], [6.96, 9.418, 5.801], [9.248, 8.295, 12.014], [8.093, 2.428, 11.215], [2.592, 0.552, 9.397], [1.35, 4.02, 5.433], [1.48, 7.737, 11.576], [0.034, 3.964, 6.418], [1.224, 1.426, 9.57], [4.662, 5.527, 16.038], [3.249, 5.728, 5.664], [6.077, 6.374, 8.272], [7.47, 6.648, 5.444], [9.88, 5.984, 9.761], [10.301, 0.736, 10.002], [3.808, 7.034, 6.428], [5.016, 5.168, 10.672], [7.019, 1.712, 10.272], [5.039, 7.69, 5.599], [4.279, 0.271, 11.64], [1.941, 5.246, 12.168], [9.494, 5.393, 12.359], [7.664, 9.54, 10.272], [5.835, 9.802, 13.821], [6.71, 7.757, 7.705], [0.316, 5.029, 7.609], [6.667, 0.229, 9.739], [0.308, 8.826, 11.871], [4.504, 6.445, 7.802], [2.979, 3.756, 7.505], [5.257, 10.376, 10.41], [2.837, 0.076, 10.933], [8.371, 3.901, 10.615], [4.164, 3.02, 8.329], [9.756, 4.774, 10.865], [6.828, 7.489, 12.052], [4.05, 3.232, 5.181], [1.911, 6.14, 9.501], [5.555, 2.891, 5.766], [7.718, 8.769, 11.708], [9.461, 0.794, 8.612], [3.743, 1.508, 8.737], [9.966, 0.881, 7.082], [4.253, 1.772, 12.225], [0.534, 10.145, 6.77], [2.902, 4.169, 5.913], [2.411, 9.718, 8.509], [6.133, 6.011, 9.818], [6.595, 4.036, 5.253], [5.95, 8.595, 14.889], [0.008, 2.388, 6.806], [5.833, 8.79, 19.726], [8.832, 8.012, 17.712], [3.91, 6.332, 11.013], [4.56, 9.667, 12.808], [0.559, 6.25, 8.62], [9.084, 4.483, 5.852], [9.189, 1.329, 16.821], [1.488, 8.949, 7.423], [4.439, 3.929, 9.699], [8.576, 0.774, 6.272], [6.12, 1.372, 5.59], [6.996, 5.216, 7.553], [7.029, 0.372, 6.526], [2.285, 6.381, 11.087], [2.605, 8.134, 6.538], [6.599, 0.377, 8.151], [6.583, 7.89, 6.08], [3.267, 4.049, 15.986], [5.807, 10.264, 17.33], [6.682, 5.626, 23.811], [1.763, 0.378, 22.005], [4.467, 3.825, 19.712], [2.874, 9.125, 22.287], [0.781, 3.794, 19.221], [9.54, 3.877, 21.807], [8.429, 0.208, 17.778], [1.654, 5.51, 18.582], [8.419, 9.614, 15.164], [9.121, 3.977, 19.143], [4.239, 2.128, 23.775], [1.972, 9.104, 18.465], [0.287, 0.375, 23.392], [4.293, 0.379, 21.811], [9.488, 2.128, 23.766], [2.877, 2.128, 22.296], [8.124, 5.626, 22.283], [9.486, 5.631, 23.762], [6.683, 9.121, 23.812], [1.274, 8.704, 16.577], [1.43, 2.126, 23.819], [5.538, 0.373, 23.396], [4.29, 3.875, 21.812], [0.857, 7.558, 19.252], [10.086, 5.733, 18.186], [7.009, 3.874, 22.004], [4.589, 7.242, 19.718], [5.537, 7.373, 23.389], [3.376, 7.531, 18.092], [5.538, 3.874, 23.397], [8.125, 2.125, 22.289], [7.773, 4.28, 17.724], [2.991, 5.665, 20.166], [1.76, 3.876, 22.006], [5.496, 5.496, 19.392], [3.175, 9.066, 20.175], [9.537, 7.375, 21.8], [7.01, 0.375, 22.002], [8.426, 5.644, 20.163], [5.77, 0.742, 14.575], [6.802, 5.446, 16.462], [0.285, 3.876, 23.395], [4.466, 0.886, 16.37], [2.874, 5.628, 22.289], [1.429, 5.629, 23.813], [9.541, 0.38, 21.804], [8.268, 1.963, 15.665], [4.288, 7.374, 21.805], [6.682, 2.122, 23.816], [1.797, 2.08, 18.47], [0.786, 0.267, 19.093], [3.249, 0.325, 18.102], [9.346, 0.48, 19.62], [8.304, 6.423, 15.417], [2.971, 2.182, 20.131], [0.524, 9.595, 13.276], [8.456, 2.194, 20.14], [0.285, 7.376, 23.387], [8.623, 9.176, 20.148], [1.756, 7.376, 21.995], [4.24, 9.124, 23.762], [8.124, 9.125, 22.281], [7.328, 9.024, 16.717], [7.676, 2.412, 12.781], [7.008, 7.375, 21.994], [1.431, 9.123, 23.812], [9.363, 7.327, 19.556], [9.489, 9.127, 23.757], [4.238, 5.629, 23.767], [4.914, 2.804, 15.975], [7.186, 9.921, 12.807], [4.248, 7.686, 16.091], [1.753, 5.548, 16.534], [2.405, 2.05, 16.469], [0.847, 1.823, 13.548], [3.562, 9.882, 15.455], [5.554, 2.224, 19.31], [3.13, 3.919, 18.151], [1.929, 3.114, 12.354], [7.59, 5.793, 13.138], [10.362, 0.667, 15.935], [10.251, 7.015, 16.34], [1.586, 0.046, 14.939], [9.93, 2.222, 17.972], [3.27, 3.683, 14.04], [4.991, 0.199, 19.644], [5.505, 2.917, 13.707], [5.712, 4.608, 12.026], [6.199, 7.331, 17.126], [8.971, 0.776, 13.975], [6.718, 4.566, 14.619], [0.425, 3.678, 10.861]]}, "structure_after_r2SCAN": {"cell_angstrom": [10.5, 10.5, 29.0], "elements": "O O Si O O O O Si Si O O Si O O O Si O O Si Si Si O O Si O O O Si O O Si Si O O O O O Si Si O O O Si Si O O Si O O Si O O O O O O O O O Si O Si Si O O O O Si Si O O Si Hf O O O Hf Hf O O O Hf O Hf O Hf Hf O O Hf Hf O O O O Hf O O O O Hf Hf O Hf Hf O O O O O O O O O Hf Hf Hf Hf O O O O O Hf O O Hf O O O O Hf O O O Hf Hf O O O Hf O O O O Gd O O O O O O Ce Ce O Gd Gd O O Ce Gd O O Ce O O", "tags": "1000101110101100011011011111001100111011010100010001010111100101000010001122121211112122222221222112121221121122111212221221111111121222112212211111111111111111111111", "positions_angstrom": [[9.462, 1.462, 11.158], [0.514, 7.755, 7.979], [7.578, 5.099, 6.018], [5.448, 2.96, 7.372], [0.216, 9.791, 10.529], [6.96, 9.418, 5.801], [9.302, 8.284, 11.998], [8.146, 2.48, 11.135], [2.612, 0.541, 9.398], [1.35, 4.02, 5.433], [1.533, 7.776, 11.516], [0.034, 3.964, 6.418], [1.252, 1.426, 9.557], [4.858, 5.715, 15.874], [3.249, 5.728, 5.664], [6.077, 6.374, 8.272], [7.47, 6.648, 5.444], [9.894, 6.034, 9.758], [10.328, 0.749, 9.981], [3.808, 7.034, 6.428], [5.049, 5.194, 10.652], [7.039, 1.728, 10.264], [5.039, 7.69, 5.599], [4.341, 0.32, 11.605], [1.926, 5.331, 12.173], [9.531, 5.332, 12.304], [7.754, 9.579, 10.221], [6.009, 9.974, 13.757], [6.71, 7.757, 7.705], [0.316, 5.029, 7.609], [6.714, 0.242, 9.725], [0.356, 8.84, 11.847], [4.504, 6.445, 7.802], [2.979, 3.756, 7.505], [5.303, 10.376, 10.381], [2.884, 0.071, 10.934], [8.455, 3.896, 10.437], [4.164, 3.02, 8.329], [9.803, 4.773, 10.798], [6.842, 7.612, 12.007], [4.05, 3.232, 5.181], [1.931, 6.132, 9.472], [5.555, 2.891, 5.766], [7.798, 8.844, 11.671], [9.461, 0.794, 8.612], [3.743, 1.508, 8.737], [9.966, 0.881, 7.082], [4.302, 1.836, 12.144], [0.534, 10.145, 6.77], [2.902, 4.169, 5.913], [2.411, 9.718, 8.509], [6.163, 6.033, 9.814], [6.595, 4.036, 5.253], [6.165, 8.784, 14.831], [0.008, 2.388, 6.806], [6.11, 9.04, 19.499], [9.027, 8.238, 17.57], [3.93, 6.339, 10.998], [4.692, 9.773, 12.803], [0.559, 6.25, 8.62], [9.084, 4.483, 5.852], [9.399, 1.579, 16.718], [1.488, 8.949, 7.423], [4.448, 3.943, 9.7], [8.576, 0.774, 6.272], [6.12, 1.372, 5.59], [6.996, 5.216, 7.553], [7.029, 0.372, 6.526], [2.31, 6.41, 11.044], [2.605, 8.134, 6.538], [6.599, 0.377, 8.151], [6.583, 7.89, 6.08], [3.443, 4.266, 15.852], [6.025, 10.547, 17.207], [6.979, 5.915, 23.616], [2.06, 0.667, 21.81], [4.689, 4.104, 19.525], [3.171, 9.414, 22.092], [1.043, 4.08, 19.049], [9.837, 4.165, 21.611], [8.638, 0.463, 17.677], [1.926, 5.809, 18.407], [8.58, 9.842, 15.1], [9.408, 4.255, 19.014], [4.536, 2.417, 23.58], [2.23, 9.376, 18.334], [0.584, 0.664, 23.197], [4.59, 0.668, 21.616], [9.785, 2.417, 23.571], [3.174, 2.417, 22.101], [8.421, 5.914, 22.088], [9.784, 5.92, 23.567], [6.98, 9.41, 23.616], [1.528, 8.93, 16.442], [1.728, 2.415, 23.624], [5.835, 0.661, 23.201], [4.587, 4.164, 21.617], [1.106, 7.871, 19.098], [10.378, 6.023, 18.062], [7.306, 4.162, 21.809], [4.864, 7.506, 19.522], [5.834, 7.662, 23.194], [3.584, 7.76, 17.957], [5.835, 4.163, 23.202], [8.422, 2.414, 22.094], [8.08, 4.563, 17.59], [3.266, 5.935, 19.986], [2.057, 4.165, 21.81], [5.724, 5.748, 19.124], [3.463, 9.332, 19.989], [9.834, 7.664, 21.605], [7.307, 0.663, 21.806], [8.7, 5.928, 19.991], [5.955, 0.925, 14.48], [6.972, 5.668, 16.401], [0.582, 4.165, 23.199], [4.653, 1.116, 16.263], [3.171, 5.916, 22.094], [1.726, 5.917, 23.618], [9.838, 0.668, 21.609], [8.489, 2.226, 15.559], [4.585, 7.662, 21.61], [6.979, 2.411, 23.62], [2.017, 2.36, 18.328], [1.046, 0.526, 18.935], [3.499, 0.586, 17.964], [9.62, 0.756, 19.474], [8.428, 6.622, 15.29], [3.221, 2.482, 19.959], [0.617, 9.593, 13.245], [8.731, 2.472, 19.976], [0.582, 7.664, 23.191], [8.902, 9.455, 19.979], [2.054, 7.665, 21.799], [4.537, 9.413, 23.566], [8.421, 9.414, 22.086], [7.494, 9.251, 16.647], [7.779, 2.559, 12.704], [7.305, 7.664, 21.799], [1.728, 9.412, 23.616], [9.63, 7.61, 19.403], [9.786, 9.415, 23.562], [4.535, 5.917, 23.572], [5.075, 3.031, 15.863], [7.336, 10.057, 12.723], [4.37, 7.867, 15.908], [2.002, 5.825, 16.36], [2.583, 2.306, 16.357], [0.854, 1.896, 13.392], [3.777, 10.119, 15.352], [5.772, 2.526, 19.086], [3.348, 4.198, 17.977], [2.052, 3.192, 12.233], [7.692, 5.954, 13.116], [10.552, 0.878, 15.844], [10.443, 7.244, 16.162], [1.753, 0.171, 14.812], [10.18, 2.474, 17.844], [3.348, 3.778, 13.93], [5.274, 0.478, 19.468], [5.634, 3.058, 13.62], [5.781, 4.684, 11.995], [6.359, 7.552, 17.023], [9.146, 1.003, 13.886], [6.884, 4.733, 14.58], [0.518, 3.723, 10.755]]}, "run_times": ["melt and quench of 2 cells with the learned potential PET-MAD, 64 runs (166 atoms): 2,301 to 6,951 s each on 4 vCPUs (AMD EPYC, Intel Xeon).", "r²SCAN relaxation in VASP, 128 runs (166 atoms): 1,410 to 22,341 s each on 16 vCPUs (AMD EPYC, Intel Xeon).", "HSE06 single point in VASP, 4 runs (166 atoms): 1,555 to 2,785 s each on 16 vCPUs (AMD EPYC, Intel Xeon)."]}